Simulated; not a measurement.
{"formula": "WCo7", "space_group": "Fm-3m", "property": "magnetic moments under pressure", "method": {"name": "r²SCAN, from cells of slightly less and more volume with the shape and atoms relaxed, at 0 K", "program": "dft", "known_error": "In our tests of r²SCAN on three strongly magnetic metals, the net moment's fall with pressure was within 12% of the measured one in two of them, but three times too small in YFe₂, and in 29 crystals whose d ln m/d ln V was 1 or more, another meta-GGA found no magnetic order in half, and typically differed by a factor of two in the rest."}, "notes": ["The values leave out spin–orbit coupling.", "The remaining notes are on the crystal's structure and ground state.", "r²SCAN puts the magnetic metals Cr, Fe and Co too low in energy beside many of their compounds, so one that has been made can seem unstable, most of all where that element is among its competing phases.", "r²SCAN can give a metal moments that are too large, or that the real one lacks, and can choose the wrong order."], "structure": {"cell": {"a": 7.088}, "sites": [["W", "4a", 0, 0, 0], ["Co", "4b", 0.5, 0.5, 0.5], ["Co", "24d", 0, 0.25, 0.25]], "relaxed_in": "r²SCAN", "starting_structure": "a calculated one from the Alexandria database"}, "values": {"log_moment_slope_with_log_volume": 0.91, "hydrostatic_bulk_modulus_GPa": 240}, "ground_state": {"method": "r²SCAN", "program": "dft", "energy_above_hull_meV_per_atom": 176, "magnetic_order": "ferromagnetic"}, "notes_on_the_results": {"notes": ["With 2% less and more volume (steps of 0.02 in ln V), and the shape and atoms relaxed, in the same magnetic order, the pressure changes by +5.11 and −4.49 GPa, which is a bulk modulus of 240 GPa.", "The integral of the spin density's size, which is 1.44 μB per atom, changes by −1.71% when squeezed and by +1.95% when stretched, so d ln m/d ln V is 0.91. The net moment changes by −0.127 and +0.187 μB per formula unit."]}, "run_times": {"this_property": ["r²SCAN relaxation in a fixed cell, 3 runs (8 atoms, 1,024 k-points, spin-polarised, 1 step): 8 to 11 s each on 16 vCPUs (AMD EPYC), summing to 28 s."]}}